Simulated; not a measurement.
{"formula": "Cs2Au2SeS", "space_group": "Amm2", "property": "Bader charges", "method": {"name": "r²SCAN+rVV10, with Bader's analysis of the density", "program": "our DFT code", "known_error": "In our tests on over 100 crystals, our DFT code's and VASP's mean charges of an element differed by 0.01 e in the median, and by about 0.3 e at most, in perchlorates, where our DFT code's match a calculation with all the electrons."}, "notes": ["A Bader charge is not an oxidation state: in a salt it's usually smaller, and in an alloy it also counts how the atoms share the space.", "Our own script averages the atoms' charges, and gives any maximum of the density on a bond between two like atoms of a non-metal or metalloid to those atoms.", "The values leave out spin–orbit coupling.", "The remaining notes are on the crystal's structure and ground state.", "The gap in r²SCAN+rVV10 is typically 20 to 30% too narrow, by our tests.", "With spin–orbit coupling a gap in r²SCAN+rVV10 is usually too narrow, so it needn't be nearer the real one than the gap without."], "structure": {"cell": {"a": 6.732, "b": 7.015, "c": 8.53}, "sites": [["Cs", "2a", 0, 0, 0], ["Cs", "2b", 0.5, 0, 0.2503], ["Au", "4c", 0.257, 0, 0.6315], ["Se", "2a", 0, 0, 0.4307], ["S", "2b", 0.5, 0, 0.8241]], "relaxed_in": "r²SCAN+rVV10", "starting_structure": "a calculated one from the Open Quantum Materials Database"}, "values": {"mean_charges_e": {"Cs": 0.8, "Au": -0.11, "Se": -0.64, "S": -0.74}, "mean_basin_volumes_Å3": {"Cs": 36.4, "Au": 32.1, "Se": 33.8, "S": 30.6}}, "ground_state": {"method": "r²SCAN+rVV10", "program": "our DFT code", "energy_above_hull_meV_per_atom": 1, "magnetic_order": "none"}, "run_times": {"this_property": ["Our DFT code, r²SCAN+rVV10 single point with Bader charges (6 atoms, 192 k-points): 31 s on 4 vCPUs (Intel Xeon)."]}}